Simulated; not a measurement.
{"step": "AlH2(Me-amd)* → AlH(Me-amd)* + H*", "abbreviations": {"Me-amd": "N,N'-dimethylacetamidinate, C4H9N2"}, "face": "θ-CuAl₂(101)", "about": "Part of a network of reactions for the thermal atomic layer deposition of CuAl2 on itself. The slab was cut from the crystal at rev-vdW-DF2's lattice (a = 6.044, c = 4.870 Å), and is 6.3 Å thick, with its lowest 42% of atoms held and Al and Cu outermost. In rev-vdW-DF2 its surface energy is 20% above that of the lowest face that was tried, (001), at chemical potentials midway between those of the film's equilibria with its two neighbouring solids. In rev-vdW-DF2's tests of this slab with Cl, CO and an adatom, a finer k-mesh than the energies' moved an energy of adsorption by up to 0.03 eV (2.5%), a wider cell (where the site was the same) by 0.01 eV (1.1%), and more held layers by 0.11 eV (10.4%), where the percentages are of those energies' mean size. By rev-vdW-DF2's static energies this ending would take up more Al even at the film's Al-poor limit, so a lone fragment here binds to a face that would probably be partly covered. The film is taken to be this form of the crystal, though it may grow in another, or be amorphous.", "method": "Plane-wave PAW DFT in our DFT code. rev-vdW-DF2 made the structures and vibrations, from starts that learned potentials proposed, and r²SCAN+rVV10, optB88-vdW and RPBE are single points on those structures. optB88-vdW is close kin to rev-vdW-DF2, so their agreement shows little, and RPBE has no dispersion, so it binds large fragments too weakly. A star marks what is adsorbed. Each fragment is alone in its cell on a clean face, where a film that grows is crowded and rough. Energies are electronic, with no zero-point energy unless they say so. The slab is Al48Cu24, with its lowest 30 atoms held, in a cell of 1.41 nm² by 25 Å, with a dipole correction. Its k-mesh is 2×2 shifted for structures and 3×3 shifted for energies, which are extrapolated from a Gaussian smearing of 0.2 eV. Each energy had a search for lower electronic states. rev-vdW-DF2's also tested for a magnet, and the other methods have spin only where it found one. Wavenumbers are with the slab held still, so by the reduced mass the stretch of a bond to one of its atoms is too low, by up to about half where that atom is much the lighter. Reactants and products are each at their lowest found, and apart, from runs that aren't among those timed here. Free molecules and solids were relaxed in rev-vdW-DF2 too, in cells and meshes of their own, and each method has one cutoff for them and the slab. Atoms count as bonded within 1.22 times the sum of their covalent radii plus 0.1 Å, and hollows of different stacking aren't told apart.", "search": "The learned potential PET-MAD began 18 scans and 40 guesses with the bonds half made, and refined the lowest, which it also tried at 24 other places. Another learned potential climbed from 32 copies of the lowest tops. DFT tried 4 of the lowest paths, and a lower one may exist. Moves between sites and conformers are taken to be faster than the step. One calculator jumped between all these structures, which is the likely cause of any warning on its trajectory's energy.", "known_errors": ["Against 15 barriers of small molecules on Ru, Rh, Ir and NiAl, derived from measurements (three are those of functionals that match molecular beams, one of them RPBE), the mean absolute error was 0.41 eV (46% of the mean size) in rev-vdW-DF2, 0.50 (55%) in r²SCAN+rVV10, 0.35 (39%) in optB88-vdW and 0.16 (18%) in RPBE. On average rev-vdW-DF2 put the 7 from the gas 0.56 eV (77%) too low, the 5 splittings on the surface 0.29 eV (31%) too low and the 3 recombinations 0.28 eV (22%) too high. In rev-vdW-DF2, 29 differences between them of over 0.2 eV (0.87 on average) were 58% off, and 86% had the right sign. So rev-vdW-DF2 missed our pass mark (0.2 eV and 25%, with differences under 50% off and 85% right in sign). RPBE met it. Trends between faces are barely tested. No measured case had a halogen, a precursor or a large ligand, or was on Mo or a silicide.", "In all 26 whole reactions that were checked against tabulated enthalpies (of metal halides, carbonyls and RuO₄), all four methods put the way from the gaseous precursor to the film too far uphill, by a mean 1.6 to 1.9 eV a molecule (47% to 57% of the mean size). Their spread doesn't show this error, and how it's shared among the steps is unknown.", "A random 162 steps were searched again on PET-MAD alone, about three times as hard and from another seed. In rev-vdW-DF2 its top was over 0.1 eV lower (about 14% of a typical barrier) in 24, and that much higher in 11. Only 10 of the lower ones were converged saddles that lead to the products, and those were at most 0.5 eV lower.", "As a test of the program alone, VASP made r²SCAN+rVV10 single points on the same structures for 1099 steps of smaller fragments without spin. Its barriers differed from our DFT code's by a mean 0.004 eV (0.6% of their mean size), and by at most 0.03."], "outcome": "On the lowest proposed path DFT found no saddle, and its start relaxed straight to the products. The top is no stationary point: DFT relaxed it with its reacting coordinates held where PET-MAD's path was highest, and with springs on any other bond within the adsorbate that was about to part.", "top_above_the_reactants_eV": {"rev-vdW-DF2": 0.24, "r²SCAN+rVV10": 0.17, "optB88-vdW": 0.23, "RPBE": 0.03, "range": "0.21 eV, 125% of their mean size (0.07 eV without RPBE)"}, "top_above_the_free_molecule_eV": {"rev-vdW-DF2": -1.36, "r²SCAN+rVV10": -1.71, "optB88-vdW": -1.39, "RPBE": -0.22, "range": "1.49 eV, 127% of their mean size (0.35 eV without RPBE)", "signs": "agree"}, "reaction_energy_eV": {"rev-vdW-DF2": -0.13, "r²SCAN+rVV10": -0.33, "optB88-vdW": -0.09, "RPBE": -0.33, "range": "0.24 eV, 109% of their mean size (0.24 eV without RPBE)", "signs": "agree"}, "rates": {"about": "By transition-state theory, at kT/h over the highest in free energy of the top and the two sides, with no tunnelling, diffusion or count of equivalent paths. Where two fragments meet, a constant is per site, and is to be multiplied by both coverages. The adsorbate's atoms vibrate harmonically on a rigid slab, with imaginary modes and those under 50 cm⁻¹ raised to that, which understates the entropy of what is loosely bound.", "°C": [200, 300, 400], "forward": {"rev-vdW-DF2_zero_point_change_to_the_top_eV": -0.08, "rev-vdW-DF2_prefactor_over_the_top_at_300_°C_per_s": "3.4e+13", "log10_rate_constant_per_s": {"rev-vdW-DF2": [11.7, 12.1, 12.4], "r²SCAN+rVV10": [12.4, 12.7, 12.9], "optB88-vdW": [11.8, 12.2, 12.4], "RPBE": [13.0, 13.1, 13.1], "range": [1.3, 1.0, 0.7], "range_without_RPBE": [0.7, 0.6, 0.5]}}, "backward": {"rev-vdW-DF2_zero_point_change_to_the_top_eV": -0.02, "rev-vdW-DF2_prefactor_over_the_top_at_300_°C_per_s": "2.5e+12", "log10_rate_constant_per_s": {"rev-vdW-DF2": [8.7, 9.4, 9.9], "r²SCAN+rVV10": [7.2, 8.2, 8.8], "optB88-vdW": [9.1, 9.7, 10.1], "RPBE": [7.8, 8.5, 9.1], "range": [1.9, 1.5, 1.3], "range_without_RPBE": [1.9, 1.5, 1.3]}}, "from_the_gas": {"about": "Of an ideal gas that is trapped at every collision, and then either leaves or takes this step, on 15 sites a nm².", "collisions_per_site_and_s_at_10_Pa": [7600.0, 6900.0, 6300.0], "log10_chance_per_collision": {"rev-vdW-DF2": [0.0, 0.0, 0.0], "r²SCAN+rVV10": [0.0, 0.0, 0.0], "optB88-vdW": [0.0, 0.0, 0.0], "RPBE": [-5.0, -5.2, -5.3], "range": [5.0, 5.2, 5.3], "range_without_RPBE": [0.0, 0.0, 0.0]}}}, "in_rev-vdW-DF2": {"apart": {"AlH2(Me-amd)*": "Al to 3 Al and 1 Cu; N to 1 Al; H to 1 Al", "AlH(Me-amd)*": "Al to 1 Al and 1 Cu; N to 1 Al", "H*": "H to 1 Al and 1 Cu"}, "along_the_path": {"top": {"eV_against_the_top_on_the_structures_mesh": 0.0, "parting_Al1–H17_Å": 2.62, "bonded": "Al to 2 Al and 1 Cu; N to 1 Al; H to 1 Al"}, "after": {"eV_against_the_top_on_the_structures_mesh": -0.26, "parting_Al1–H17_Å": 4.18, "bonded": "Al to 1 Al and 1 Cu; N to 1 Al; H to 1 Al and 1 Cu"}}, "at_the_top": {"bonds_to_the_slab_Å": {"Al1–Cu(s)": [2.35], "Al1–Al(s)": [3.03, 3.11], "N6–Al(s)": [2.11], "H17–Al(s)": [1.64]}, "own_bonds_Å": {"Al1–N6": 2.09, "C2–N6": 1.48, "Al1–C7": 2.46, "N6–C7": 1.39, "C7–C8": 1.49, "Al1–N12": 1.95, "C7–N12": 1.31, "N12–C13": 1.45, "Al1–H18": 1.59}, "bader_charge_e": -0.26, "bader_charges_e": {"Al1": 2.12, "C2": 0.31, "N6": -1.44, "C7": 0.95, "C8": 0.0, "N12": -1.35, "C13": 0.33}, "work_function_eV": {"clean": 4.6, "with_it": 3.71}, "d_band_centre_of_the_bonded_atoms_when_clean_eV": -3.3, "largest_move_of_a_slab_atom_Å": 0.17, "wavenumbers_cm-1": "42 48 55 83 98 108 124 146 185 196 231 254 283 295 316 340 392 426 511 526 567 580 628 785 938 991 1028 1088 1101 1117 1141 1166 1294 1343 1392 1406 1411 1425 1432 1438 1441 1444 1552 1620 1857 2895 2918 2920 2980 2984 2987 3000 3030 3057", "structure_Å": "Al1 0.00 0.00 1.87; C2 -2.29 2.07 2.88; H3 -2.20 1.78 3.94; H4 -2.59 3.13 2.82; H5 -3.09 1.47 2.42; N6 -1.03 1.80 2.16; C7 0.14 2.30 2.73; C8 0.29 3.69 3.24; H9 1.00 4.23 2.59; H10 -0.66 4.23 3.24; H11 0.72 3.70 4.26; N12 1.09 1.40 2.68; C13 2.46 1.67 3.09; H14 3.11 0.86 2.74; H15 2.53 1.73 4.19; H16 2.83 2.62 2.66; H17 2.02 -1.63 1.55; H18 -0.50 -1.07 2.94; Cu(s) 0.09 0.06 -0.48; Al(s) -1.28 2.10 0.09; Al(s) 1.80 -1.63 -0.07"}}, "notes": ["Another path has a saddle in rev-vdW-DF2, at +0.11 eV from this top.", "No barrier was sought between the gas and its adsorbed state."], "run_times": ["a search for a fragment's poses with the learned potential PET-MAD (90 atoms): 747 s on 16 vCPUs (AMD EPYC).", "a search for a step's saddles with the learned potential PET-MAD (90 atoms): 1,183 s on 16 vCPUs (Intel Xeon).", "rev-vdW-DF2 search for a saddle and its ends in our DFT code, with the learned potential PET-MAD choosing the steps, 2 runs (90 atoms): 310 to 855 s each on 16 vCPUs (AMD EPYC).", "rev-vdW-DF2 relaxation of a slab in our DFT code (72 atoms): 53 s on 16 vCPUs (Intel Xeon).", "rev-vdW-DF2 single point on a slab in our DFT code, with a search for lower electronic states, 3 runs (72 to 90 atoms): 18 to 295 s each on 16 vCPUs (AMD EPYC, Intel Xeon).", "r²SCAN+rVV10 single point on a slab in our DFT code, with a search for lower electronic states, 2 runs (72 to 90 atoms): 322 to 450 s each on 16 vCPUs (Intel Xeon).", "optB88-vdW single point on a slab in our DFT code, with a search for lower electronic states, 2 runs (72 to 90 atoms): 32 to 46 s each on 16 vCPUs (AMD EPYC, Intel Xeon).", "RPBE single point on a slab in our DFT code, with a search for lower electronic states, 2 runs (72 to 90 atoms): 27 to 106 s each on 16 vCPUs (AMD EPYC, Intel Xeon).", "searches for saddles and their ends with a learned potential, and not DFT (90 atoms): 33 s on one shared H100.", "rev-vdW-DF2 force constants of an adsorbate by finite differences in our DFT code, 3 runs (90 atoms): 644 to 1,129 s each on 16 vCPUs (AMD EPYC, Intel Xeon)."]}